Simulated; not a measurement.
{"formula": "MoN2", "space_group": "P6_3/mmc", "property": "lattice thermal conductivity", "of": {"temperature_K": 300}, "method": {"name": "the phonons' Boltzmann equation with three-phonon, four-phonon and isotope scattering, and wave-like tunnelling between branches, on forces from r²SCAN", "program": "The DFT code, phono3py 4.13 and FourPhonon 1.3, with our own scripts for the force constants", "known_error": "In our test of r²SCAN near 300 K on 44 crystals that are bonded in three dimensions, it lay typically 13% above single crystals' measured values and 50% above polycrystals', and one in ten was off by a factor of 2."}, "notes": ["The conductivity is a mean over directions, for the perfect lattice as it is at 0 K, whether or not that survives to this temperature.", "The force constants were fitted to the forces in 92 randomly displaced supercells, with Born charges found by perturbation theory with r²SCAN.", "The strongest bonds set the cubic forces' share, which says little of a loosely held atom.", "The carriers' medians are weighted by the heat that each mode carries, and that of the free path needn't be the product of the other two. These medians follow whichever modes still carry the heat, so more scattering can raise them.", "Branches are counted from the lowest at each wavevector.", "The phonons' mesh has 2,023 wavevectors, and a listed mode's share of the heat is that of all its equivalent wavevectors together. The modes nearest Γ also stand for the longer waves that the mesh misses, so their shares, and those of the lowest frequencies, depend on the mesh.", "The grains' walls are taken to scatter every phonon. The values by axis within one grain have the bulk crystal's tunnelling.", "Wavevectors q are in the reciprocal axes of the conventional cell.", "The remaining notes are on the crystal's structure and ground state.", "The gap in r²SCAN is typically 20 to 30% too narrow, by our tests."], "values": {"conductivity_W_per_m_K": 130, "conductivity_by_axis_W_per_m_K": {"a": 120, "b": 120, "c": 140}, "isotopically_pure_conductivity_W_per_m_K": 180, "conductivity_in_100_nm_grains_W_per_m_K": 44, "conductivity_by_axis_within_one_100_nm_grain_W_per_m_K": {"a": 47, "b": 47, "c": 38}, "frequency_below_which_heat_is_carried_in_100_nm_grains_cm-1": {"50%": 205, "90%": 304}, "percent_of_heat_by_the_lowest_three_branches_in_100_nm_grains": 62, "lattice_thermal_diffusivity_mm2_per_s": 50, "isochoric_heat_capacity_MJ_per_m3_K": 2.61, "heat_carriers": {"median_free_path_nm": 210, "median_speed_km_per_s": 5.3, "median_lifetime_ps": 40, "percent_of_heat_capacity_that_carries_half_the_heat": 1.8}, "frequency_below_which_heat_is_carried_cm-1": {"50%": 143, "90%": 263}, "percent_of_heat_by_frequency_cm-1": {"0 to 50": 6, "50 to 100": 27, "100 to 150": 20, "150 to 200": 20, "200 to 250": 15, "250 to 300": 8, "over 300": 4}, "percent_of_heat_by_branch": {"1": 22, "2": 26, "3": 25, "4": 11, "5": 11, "6": 2, "7 to 18": 2}, "modes_that_carry_the_most_heat": [{"branch": 3, "at": "q = (1/17, 0, 0)", "equivalent_wavevectors": 6, "frequency_cm-1": 67, "speed_km_per_s": 8.6, "lifetime_ps": 190, "percent_of_heat": 4.5}, {"branch": 3, "at": "q = (1/17, 0, 1/7)", "equivalent_wavevectors": 12, "frequency_cm-1": 95, "speed_km_per_s": 9.8, "lifetime_ps": 88, "percent_of_heat": 4.4}, {"branch": 2, "at": "q = (1/17, 0, 1/7)", "equivalent_wavevectors": 12, "frequency_cm-1": 60, "speed_km_per_s": 6.0, "lifetime_ps": 200, "percent_of_heat": 3.8}, {"branch": 3, "at": "q = (0, 0, 1/7)", "equivalent_wavevectors": 2, "frequency_cm-1": 73, "speed_km_per_s": 12, "lifetime_ps": 310, "percent_of_heat": 3.6}, {"branch": 4, "at": "q = (1/17, 0, 2/7)", "equivalent_wavevectors": 12, "frequency_cm-1": 153, "speed_km_per_s": 8.8, "lifetime_ps": 82, "percent_of_heat": 2.5}, {"branch": 2, "at": "q = (1/17, 0, 0)", "equivalent_wavevectors": 6, "frequency_cm-1": 43, "speed_km_per_s": 5.5, "lifetime_ps": 250, "percent_of_heat": 2.5}, {"branch": 1, "at": "q = (1/17, 0, 1/7)", "equivalent_wavevectors": 12, "frequency_cm-1": 51, "speed_km_per_s": 5.2, "lifetime_ps": 160, "percent_of_heat": 2.3}, {"branch": 5, "at": "q = (0, 0, 2/7)", "equivalent_wavevectors": 2, "frequency_cm-1": 143, "speed_km_per_s": 11, "lifetime_ps": 250, "percent_of_heat": 2.1}], "heat_capacity_weighted_anharmonic_linewidth_percent_of_frequency": 0.22, "cubic_forces_at_classical_thermal_displacements_percent_of_harmonic": 10, "four_phonon_percent_of_heat_carrying_phonons_scattering": 1, "tunnelling_percent_of_conductivity": 0}, "structure": {"cell": {"a": 2.912, "c": 7.715}, "sites": [["Mo", "2c", "1/3", "2/3", 0.25], ["N", "4e", 0, 0, 0.0893]], "relaxed_in": "r²SCAN", "starting_structure": "a calculated one from the Open Quantum Materials Database"}, "ground_state": {"method": "r²SCAN", "program": "dft", "energy_above_hull_meV_per_atom": 32, "magnetic_order": "none"}, "notes_on_the_results": {"notes": ["The conductivity would be 1% higher without four-phonon scattering, and 3% lower in the relaxation-time approximation.", "Our own correction for the longest sound waves, which phono3py's mesh samples poorly, gives 11% of the conductivity.", "By the fitted force constants, the lowest optical mode at Γ is 161 cm⁻¹, moving the atoms mostly perpendicular to c, with 89% of its kinetic energy on Mo and 11% on N; and the lowest mode of the waves that double the cell, at A, is 111 cm⁻¹, moving the atoms mostly perpendicular to c, with 82% of its kinetic energy on Mo and 18% on N.", "A separate calculation of its harmonic spectrum, by frozen waves, found no imaginary mode at its own wavevectors."]}, "run_times": {"this_property": ["Drawing of randomly displaced supercells: 1 s on 4 vCPUs (Intel Xeon).", "r²SCAN single point, 84 runs: from 8 s (18 atoms, 32 k-points) to 24 s (30 atoms, 24 k-points) on 4 vCPUs (AMD EPYC), summing to 20 min.", "r²SCAN single point, 12 runs (30 atoms): from 8 s to 12 s (both of those: 36 k-points) on 16 vCPUs (AMD EPYC), summing to 2.0 min.", "r²SCAN DFPT permittivity and Born charges with their ground state (6 atoms, 484 k-points, further k-points of its own for the field's response): 18 s on 4 vCPUs (AMD EPYC).", "phono3py and FourPhonon, phonon Boltzmann transport with three-phonon scattering and randomly sampled four-phonon processes, after a fit of force constants to given forces (6 atoms, 2,023 three-phonon q-points): 3.5 min on 16 vCPUs (AMD EPYC).", "Together these used 2.8 vCPU-hours."]}}